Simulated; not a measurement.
{"formula": "Na2UNbO6", "space_group": "P4mm", "property": "magnetic ground state among collinear orders", "method": {"name": "r²SCAN+U (U = 1 eV on uranium)", "program": "dft", "known_error": "On oxides and halides of Ce and uranium we have tested it on only two measured magnets, which are too few to give its error."}, "notes": ["The moments are spins alone, and a site's is that within a sphere whose radius is about 0.4 of its atom's shortest bond.", "The values with spin–orbit coupling rest on a further run, with no atom moved and the spins started along c. All the others leave it out. A small change in an actinide's spin doesn't show that the coupling matters little.", "The moments on uranium are the spins alone, without the orbital moment, which opposes the spin and is usually as large or larger. The real moments on uranium, and their order, may be quite different, or they may vanish.", "In our tests on UO₂, CeO₂ and CeF₃, the gap in r²SCAN+U was about 1 to 3 eV too narrow (against the measured gaps in Chen and Kaltsoyannis, J. Phys. Chem. C 126, 11426, 2022; Lukens et al., Chemical Science, 2023; and Itoh et al., Journal of Luminescence, 2009).", "With spin–orbit coupling a gap in r²SCAN+U is usually too narrow, so it needn't be nearer the real one than the gap without."], "caution": "Some of these results are doubtful; see the notes after them.", "structure": {"cell": {"a": 5.771, "c": 4.259}, "sites": [["Na", "2c", 0.5, 0, 0], ["U", "1a", 0, 0, 0.392], ["Nb", "1b", 0.5, 0.5, 0.4422], ["O", "1a", 0, 0, 0.8882], ["O", "1b", 0.5, 0.5, 0.866], ["O", "4d", 0.2614, 0.2614, 0.3576]], "relaxed_in": "r²SCAN+U (U = 1 eV on uranium)", "starting_structure": "a calculated one from the Alexandria database"}, "values": {"magnetic_order": "antiferromagnetic", "kind_of_order_is_decided_in_this_method": true, "net_moment_μB_per_formula_unit": 0.0, "site_moments_μB": {"U": [0.89, -0.89]}, "with_spin_orbit": {"sizes_of_spin_moments_μB": {"U": 0.83}}, "without_it_on_the_same_k_points": {"sizes_of_spin_moments_μB": {"U": 0.89}}, "list_of_orders": [{"order": "the ground state's order (spins opposed in all of the U–U pairs at 4.26 Å and half at 5.77 Å)", "energy_meV_per_magnetic_atom": -5.8}, {"order": "spins opposed in all of the U–U pairs at 4.26 Å and all at 5.77 Å", "energy_meV_per_magnetic_atom": -5.7}, {"order": "spins opposed in all of the U–U pairs at 4.26 Å and none at 5.77 Å", "energy_meV_per_magnetic_atom": -5.7}, {"order": "spins opposed in none of the U–U pairs at 4.26 Å and half at 5.77 Å", "energy_meV_per_magnetic_atom": -0.2}, {"order": "parallel spins", "energy_meV_per_magnetic_atom": 0}]}, "ground_state": {"method": "r²SCAN+U", "program": "dft", "energy_above_hull_meV_per_atom": 58}, "notes_on_the_results": {"notes": ["By their coarse meshes of k-points, the list's energies can be several meV off.", "Spins are opposed in all of the U–U pairs at 4.26 Å and in half at 5.77 Å. The spins form alternating (101) layers, 3.4 Å apart. The pairs that O bridges at over 140° are U–O–U at 4.26 Å (180°), all opposed.", "This is the lowest state found from seven collinear starts. The list's distances and energies, per U, are from rougher runs with fewer k-points, on the structure relaxed from parallel spins. With the full k-points, and relaxed only where that promised a gain, this state lies 5.8 meV per U below parallel spins. Relaxing this order promised next to no gain, so its structure is the one to which the parallel start relaxed. The list leaves out further states, from −0.2 up.", "The electrons with a U may settle in several states, and this is the lowest that a search found in this cell."]}}